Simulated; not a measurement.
{"series": "Wurtzites with 8 Y on cation sites, in a cell of 48 formula units, as a film at 0% strain", "what_changes": "the host", "about": "These values are gathered from the members' own records, and the series may have further members that aren't given here. A pair of members is compared in the methods that have both. The methods disagree on it if two put it in opposite orders, each by more than any stated margin, and it's otherwise too close to tell if one is within that margin. Signs are counted likewise. A percentage is null where the mean size is within the margin. Agreement between methods doesn't show that they're right.", "quantities": [{"quantity": "the wurtzite phase's gap, in eV", "methods_and_checks": ["DFT, from structures that the learned potential PET-MAD proposed. Each semilocal functional has its own relaxations, and any other method is a single point on those of r²SCAN+rVV10. A film is a bulk cell, strained from its own composition's stress-free wurtzite phase. The gap counts a defect's level. The nearest checks against measurements follow. The HSE06 gap, against AlScN, AlBN, AlYN and ZnMgO films: 12% off on 13 values (mark 10%); the changes are 39% off; 7 of 8 go the right way. This missed our marks."], "members": [{"member": "AlN", "r²SCAN+rVV10": 3.88, "r²SCAN": 3.9, "PBEsol": 3.25, "LDA": 3.41, "HSE06": 4.65}, {"member": "GaN", "r²SCAN+rVV10": 2.33, "r²SCAN": 2.33, "PBEsol": 1.89, "LDA": 2.07, "HSE06": 3.16}, {"member": "Al0.75Sc0.25N", "r²SCAN+rVV10": 3.34, "r²SCAN": 3.38, "PBEsol": 2.88, "LDA": 2.84, "HSE06": 4.17}, {"member": "Al0.67Sc0.33N", "r²SCAN+rVV10": 3.12, "r²SCAN": 3.17, "PBEsol": 2.64, "LDA": 2.53, "HSE06": 3.97}], "agreement": {"margin": 0.03, "all methods": {"on_each_member's_sign": {"agree": 4, "disagree": 0}, "on_each_pair's_order": {"agree": 6, "disagree": 0}}, "r²SCAN against r²SCAN+rVV10": {"on_each_member's_sign": {"agree": 4, "disagree": 0}, "on_each_pair's_order": {"agree": 6, "disagree": 0}, "mean_difference": 0.0275, "mean_absolute_difference_as_percent_of_the_mean_size": 0.9, "mean_absolute_difference_in_changes_between_members_as_percent_of_their_mean_size": 3.5}, "PBEsol against r²SCAN+rVV10": {"on_each_member's_sign": {"agree": 4, "disagree": 0}, "on_each_pair's_order": {"agree": 6, "disagree": 0}, "mean_difference": -0.502, "mean_absolute_difference_as_percent_of_the_mean_size": 15.9, "mean_absolute_difference_in_changes_between_members_as_percent_of_their_mean_size": 12.1}, "LDA against r²SCAN+rVV10": {"on_each_member's_sign": {"agree": 4, "disagree": 0}, "on_each_pair's_order": {"agree": 6, "disagree": 0}, "mean_difference": -0.455, "mean_absolute_difference_as_percent_of_the_mean_size": 14.4, "mean_absolute_difference_in_changes_between_members_as_percent_of_their_mean_size": 20.9}, "HSE06 against r²SCAN+rVV10": {"on_each_member's_sign": {"agree": 4, "disagree": 0}, "on_each_pair's_order": {"agree": 6, "disagree": 0}, "mean_difference": 0.82, "mean_absolute_difference_as_percent_of_the_mean_size": 25.9, "mean_absolute_difference_in_changes_between_members_as_percent_of_their_mean_size": 4.9}}}, {"quantity": "the barrier to uniform reversal by the layered hexagonal structure, in meV per formula unit", "methods_and_checks": ["DFT, from structures that the learned potential PET-MAD proposed. Each semilocal functional has its own relaxations, and any other method is a single point on those of r²SCAN+rVV10. A film is a bulk cell, strained from its own composition's stress-free wurtzite phase. A barrier is its top over the starting state, so it leaves out the larger climb from any lower structure on the way. Barriers have no measured values. The nearest checks against measurements follow, for r²SCAN+rVV10. The steepest slope of a uniform reversal's energy against its polarisation, in stress-free cells, against alloy films' coercive fields: 4.0 times as large on 9 values (mark 50%). This missed our marks. In clamped AlScN it's 6 times. Films switch by nuclei and moving walls. That slope's relative changes, against those of coercive fields: the changes are 39% off; 12 of 14 go the right way. This met our marks."], "members": [{"member": "AlN", "r²SCAN+rVV10": 399.2, "r²SCAN": 402.1, "PBEsol": 355.3, "LDA": 364.3, "HSE06": 390.7}, {"member": "GaN", "r²SCAN+rVV10": 446.7, "r²SCAN": 439.5, "PBEsol": 420.2, "LDA": 442.2, "HSE06": 445.2}, {"member": "Al0.75Sc0.25N", "r²SCAN+rVV10": 236.9, "r²SCAN": 246.4, "PBEsol": 191.7, "LDA": 187.8, "HSE06": 232.6}, {"member": "Al0.67Sc0.33N", "r²SCAN+rVV10": 174.9, "r²SCAN": 187.8, "PBEsol": 132.1, "LDA": 123.7, "HSE06": 172.0}], "agreement": {"margin": 2.0, "all methods": {"on_each_member's_sign": {"agree": 4, "disagree": 0}, "on_each_pair's_order": {"agree": 6, "disagree": 0}}, "r²SCAN against r²SCAN+rVV10": {"on_each_member's_sign": {"agree": 4, "disagree": 0}, "on_each_pair's_order": {"agree": 6, "disagree": 0}, "mean_difference": 4.53, "mean_absolute_difference_as_percent_of_the_mean_size": 2.6, "mean_absolute_difference_in_changes_between_members_as_percent_of_their_mean_size": 6.8}, "PBEsol against r²SCAN+rVV10": {"on_each_member's_sign": {"agree": 4, "disagree": 0}, "on_each_pair's_order": {"agree": 6, "disagree": 0}, "mean_difference": -39.6, "mean_absolute_difference_as_percent_of_the_mean_size": 12.6, "mean_absolute_difference_in_changes_between_members_as_percent_of_their_mean_size": 5.9}, "LDA against r²SCAN+rVV10": {"on_each_member's_sign": {"agree": 4, "disagree": 0}, "on_each_pair's_order": {"agree": 6, "disagree": 0}, "mean_difference": -34.9, "mean_absolute_difference_as_percent_of_the_mean_size": 11.1, "mean_absolute_difference_in_changes_between_members_as_percent_of_their_mean_size": 15.8}, "HSE06 against r²SCAN+rVV10": {"on_each_member's_sign": {"agree": 4, "disagree": 0}, "on_each_pair's_order": {"agree": 6, "disagree": 0}, "mean_difference": -4.3, "mean_absolute_difference_as_percent_of_the_mean_size": 1.4, "mean_absolute_difference_in_changes_between_members_as_percent_of_their_mean_size": 2.3}}}, {"quantity": "the barrier on the lowest free path found, in meV per formula unit", "methods_and_checks": ["DFT, from structures that the learned potential PET-MAD proposed. Each semilocal functional has its own relaxations, and any other method is a single point on those of r²SCAN+rVV10. A film is a bulk cell, strained from its own composition's stress-free wurtzite phase. A barrier is its top over the starting state, so it leaves out the larger climb from any lower structure on the way. On a free path the rows of atoms needn't reverse in step, so its barrier depends on the cell's size. The main method is r²SCAN+rVV10. The other methods have only the saddle that is highest in the main one. Barriers have no measured values. The nearest checks against measurements follow, for r²SCAN+rVV10. The steepest slope of a uniform reversal's energy against its polarisation, in stress-free cells, against alloy films' coercive fields: 4.0 times as large on 9 values (mark 50%). This missed our marks. In clamped AlScN it's 6 times. Films switch by nuclei and moving walls. That slope's relative changes, against those of coercive fields: the changes are 39% off; 12 of 14 go the right way. This met our marks."], "members": [{"member": "AlN", "r²SCAN+rVV10": 60.7, "r²SCAN": 56.4, "PBEsol": 61.3, "LDA": 64.3, "HSE06": 56.1}, {"member": "GaN", "r²SCAN+rVV10": 95.3, "r²SCAN": 89.6, "PBEsol": 89.8, "LDA": 96.3, "HSE06": 87.5}, {"member": "Al0.75Sc0.25N", "r²SCAN+rVV10": 49.7, "r²SCAN": 47.2, "PBEsol": 47.3, "LDA": 49.5, "HSE06": 45.9}, {"member": "Al0.67Sc0.33N", "r²SCAN+rVV10": 45.6, "r²SCAN": 44.9, "PBEsol": 40.9, "LDA": 40.6, "HSE06": 43.1}], "agreement": {"margin": 2.0, "all methods": {"on_each_member's_sign": {"agree": 4, "disagree": 0}, "on_each_pair's_order": {"agree": 6, "disagree": 0}}, "r²SCAN against r²SCAN+rVV10": {"on_each_member's_sign": {"agree": 4, "disagree": 0}, "on_each_pair's_order": {"agree": 6, "disagree": 0}, "mean_difference": -3.3, "mean_absolute_difference_as_percent_of_the_mean_size": 5.3, "mean_absolute_difference_in_changes_between_members_as_percent_of_their_mean_size": 10.5}, "PBEsol against r²SCAN+rVV10": {"on_each_member's_sign": {"agree": 4, "disagree": 0}, "on_each_pair's_order": {"agree": 6, "disagree": 0}, "mean_difference": -3.0, "mean_absolute_difference_as_percent_of_the_mean_size": 5.3, "mean_absolute_difference_in_changes_between_members_as_percent_of_their_mean_size": 12.9}, "LDA against r²SCAN+rVV10": {"on_each_member's_sign": {"agree": 4, "disagree": 0}, "on_each_pair's_order": {"agree": 6, "disagree": 0}, "mean_difference": -0.15, "mean_absolute_difference_as_percent_of_the_mean_size": 3.9, "mean_absolute_difference_in_changes_between_members_as_percent_of_their_mean_size": 16.9}, "HSE06 against r²SCAN+rVV10": {"on_each_member's_sign": {"agree": 4, "disagree": 0}, "on_each_pair's_order": {"agree": 6, "disagree": 0}, "mean_difference": -4.68, "mean_absolute_difference_as_percent_of_the_mean_size": 7.4, "mean_absolute_difference_in_changes_between_members_as_percent_of_their_mean_size": 10.4}}}, {"quantity": "the polarisation that reverses by the layered hexagonal structure, in μC/cm²", "methods_and_checks": ["DFT, from structures that the learned potential PET-MAD proposed. Each semilocal functional has its own relaxations, and any other method is a single point on those of r²SCAN+rVV10. A film is a bulk cell, strained from its own composition's stress-free wurtzite phase. The nearest checks against measurements follow, for r²SCAN+rVV10. The polarisation, against the remanent one of AlScN, AlBN, AlYN, AlGdN, GaScN and ZnMgO films: 7% off on 15 values (mark 10%); the changes are 37% off; 6 of 6 go the right way. This met our marks."], "members": [{"member": "AlN", "r²SCAN+rVV10": 120.2, "r²SCAN": 120.1, "PBEsol": 119.0, "LDA": 120.7}, {"member": "GaN", "r²SCAN+rVV10": 120.7, "r²SCAN": 120.1, "PBEsol": 120.5, "LDA": 122.8}, {"member": "Al0.75Sc0.25N", "r²SCAN+rVV10": 100.0, "r²SCAN": 100.8, "PBEsol": 97.6, "LDA": 97.6}, {"member": "Al0.67Sc0.33N", "r²SCAN+rVV10": 89.5, "r²SCAN": 91.4, "PBEsol": 85.5, "LDA": 83.8}], "agreement": {"margin": 0.3, "all methods": {"on_each_member's_sign": {"agree": 4, "disagree": 0}, "on_each_pair's_order": {"agree": 5, "disagree": 0, "too_close_to_tell": 1}}, "r²SCAN against r²SCAN+rVV10": {"on_each_member's_sign": {"agree": 4, "disagree": 0}, "on_each_pair's_order": {"agree": 5, "disagree": 0, "too_close_to_tell": 1}, "mean_difference": 0.5, "mean_absolute_difference_as_percent_of_the_mean_size": 0.8, "mean_absolute_difference_in_changes_between_members_as_percent_of_their_mean_size": 7.4}, "PBEsol against r²SCAN+rVV10": {"on_each_member's_sign": {"agree": 4, "disagree": 0}, "on_each_pair's_order": {"agree": 6, "disagree": 0}, "mean_difference": -1.95, "mean_absolute_difference_as_percent_of_the_mean_size": 1.8, "mean_absolute_difference_in_changes_between_members_as_percent_of_their_mean_size": 11.1}, "LDA against r²SCAN+rVV10": {"on_each_member's_sign": {"agree": 4, "disagree": 0}, "on_each_pair's_order": {"agree": 6, "disagree": 0}, "mean_difference": -1.38, "mean_absolute_difference_as_percent_of_the_mean_size": 2.5, "mean_absolute_difference_in_changes_between_members_as_percent_of_their_mean_size": 23.1}}}]}